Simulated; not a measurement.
{"series": "On CaF₂(111), a reagent hands one CH₃ to one Ca atom, and leaves with one of the surface's halogen atoms", "what_changes": "the reagent", "about": "These values are gathered from the members' own records, and the series may have further members that aren't given here. A pair of members is compared in the methods that have both. The methods disagree on it if two put it in opposite orders, each by more than any stated margin, and it's otherwise too close to tell if one is within that margin. Signs are counted likewise. A percentage is null where the mean size is within the margin. Agreement between methods doesn't show that they're right.", "quantities": [{"quantity": "the largest rise on the whole way from the reactants to the products, any desorption included, in eV", "methods_and_checks": ["A model of a step in thermal atomic layer etching. Materials and reagents are varied systematically, so this pair needn't be a known or workable etch. A star marks what is bound to the surface. Each gas is the one written molecule, though some would condense or form dimers, as those of Al and Ga do strongly. Plane-wave PAW DFT on slabs in the DFT code, with no zero-point terms. A learned potential proposed the structures, r²SCAN+rVV10 converged them, and any other method is a single point on those. This sort missed our check against the temperatures at which chlorosilanes begin to exchange Cl for F on fluoride powders, which tests only an order. Over 14 cases, the path's highest point over the free reagent in r²SCAN+rVV10 put 16 of 22 like pairs (73%) in the measured order, where the mark was 75% and chance gives 50%. No other reagent or sort of surface was tested. Si(CH₃)₄, which doesn't react, lay above SiCl₄ on 5 of the 5 fluorides that have both values, where the mark was 5 of 6. No single step's measured barrier was found. RPBE has no dispersion term, so can put a state that dispersion binds, as it does a large adsorbed molecule, far too high. The methods' agreement is therefore also counted without it. A search with twice the effort and another seed led DFT to a highest saddle or a product over 0.1 eV lower in 8 of 28 repeated cases (by up to 1.19 eV), and to another sort of outcome in 3. On bare oxides alone, it found a lower one in 4 of 7. "], "members": [{"member": "Al(CH₃)₃", "note": "F* + Al(CH₃)₃ → CH₃* + AlF(CH₃)₂. Al goes to a bridging F that isn't bonded to that Ca atom. Once the gas had left, the ligand moved to another atom. The path was followed only to where the leaving halogen is still bonded to the surface, so a saddle may follow, and the rise may be larger. No saddle was found on its path. Its own record lists a doubt. It counts from the gas bound at another site.", "r²SCAN+rVV10": 2.67, "HSE06-D3(BJ)": 2.7, "rev-vdW-DF2": 2.32, "RPBE": 1.45, "ωB97M-V": 2.55}, {"member": "AlCl(CH₃)₂", "note": "F* + AlCl(CH₃)₂ → CH₃* + AlFCl(CH₃). Al goes to a bridging F of the same Ca atom. The path was followed only to where the leaving halogen is still bonded to the surface, so a saddle may follow, and the rise may be larger. No saddle was found on its path. Its own record lists a doubt. It counts from the gas bound at another site.", "r²SCAN+rVV10": 3.03, "HSE06-D3(BJ)": 3.1, "rev-vdW-DF2": 2.71, "RPBE": 1.92, "ωB97M-V": 2.93}, {"member": "Si(CH₃)₄", "note": "F* + Si(CH₃)₄ → CH₃* + SiF(CH₃)₃. Si goes to a bridging F of the same Ca atom. Its own record lists a doubt.", "r²SCAN+rVV10": 2.52, "HSE06-D3(BJ)": 2.56, "rev-vdW-DF2": 2.57, "RPBE": 3.07, "ωB97M-V": 2.56}], "agreement": {"margin": 0.03, "all methods but RPBE": {"on_each_member's_sign": {"agree": 3, "disagree": 0}, "on_each_pair's_order": {"agree": 2, "disagree": 1}}, "all methods": {"on_each_member's_sign": {"agree": 3, "disagree": 0}, "on_each_pair's_order": {"agree": 1, "disagree": 2}}, "HSE06-D3(BJ) against r²SCAN+rVV10": {"on_each_member's_sign": {"agree": 3, "disagree": 0}, "on_each_pair's_order": {"agree": 3, "disagree": 0}, "mean_difference": 0.0467, "mean_absolute_difference_as_percent_of_the_mean_size": 1.7, "mean_absolute_difference_in_changes_between_members_as_percent_of_their_mean_size": 7.8}, "rev-vdW-DF2 against r²SCAN+rVV10": {"on_each_member's_sign": {"agree": 3, "disagree": 0}, "on_each_pair's_order": {"agree": 2, "disagree": 1}, "mean_difference": -0.207, "mean_absolute_difference_as_percent_of_the_mean_size": 8.8, "mean_absolute_difference_in_changes_between_members_as_percent_of_their_mean_size": 78.4}, "ωB97M-V against r²SCAN+rVV10": {"on_each_member's_sign": {"agree": 3, "disagree": 0}, "on_each_pair's_order": {"agree": 2, "disagree": 0, "too_close_to_tell": 1}, "mean_difference": -0.06, "mean_absolute_difference_as_percent_of_the_mean_size": 3.2, "mean_absolute_difference_in_changes_between_members_as_percent_of_their_mean_size": 31.4}, "RPBE against r²SCAN+rVV10": {"on_each_member's_sign": {"agree": 3, "disagree": 0}, "on_each_pair's_order": {"agree": 1, "disagree": 2}, "mean_difference": -0.593, "mean_absolute_difference_as_percent_of_the_mean_size": 35.0, "mean_absolute_difference_in_changes_between_members_as_percent_of_their_mean_size": 347.1}}}, {"quantity": "the adsorption energy, in eV", "methods_and_checks": ["A model of a step in thermal atomic layer etching. Materials and reagents are varied systematically, so this pair needn't be a known or workable etch. A star marks what is bound to the surface. Each gas is the one written molecule, though some would condense or form dimers, as those of Al and Ga do strongly. Plane-wave PAW DFT on slabs in the DFT code, with no zero-point terms. A learned potential proposed the structures, r²SCAN+rVV10 converged them, and any other method is a single point on those. This sort missed our check against the temperatures at which chlorosilanes begin to exchange Cl for F on fluoride powders, which tests only an order. Over 14 cases, the path's highest point over the free reagent in r²SCAN+rVV10 put 16 of 22 like pairs (73%) in the measured order, where the mark was 75% and chance gives 50%. No other reagent or sort of surface was tested. Si(CH₃)₄, which doesn't react, lay above SiCl₄ on 5 of the 5 fluorides that have both values, where the mark was 5 of 6. No single step's measured barrier was found. RPBE has no dispersion term, so can put a state that dispersion binds, as it does a large adsorbed molecule, far too high. The methods' agreement is therefore also counted without it. A search with twice the effort and another seed led DFT to a highest saddle or a product over 0.1 eV lower in 8 of 28 repeated cases (by up to 1.19 eV), and to another sort of outcome in 3. On bare oxides alone, it found a lower one in 4 of 7. "], "members": [{"member": "Al(CH₃)₃", "note": "F* + Al(CH₃)₃ → CH₃* + AlF(CH₃)₂. The gas is bound as an adduct, by its Al to the surface's F. Once the gas had left, the ligand moved to another atom. Its own record lists a doubt.", "r²SCAN+rVV10": -1.6, "HSE06-D3(BJ)": -1.66, "rev-vdW-DF2": -1.26, "RPBE": -0.29, "ωB97M-V": -1.5}, {"member": "AlCl(CH₃)₂", "note": "F* + AlCl(CH₃)₂ → CH₃* + AlFCl(CH₃). The gas is bound as an adduct, by its Al to the surface's F. Its own record lists a doubt.", "r²SCAN+rVV10": -1.84, "HSE06-D3(BJ)": -1.92, "rev-vdW-DF2": -1.5, "RPBE": -0.61, "ωB97M-V": -1.74}, {"member": "Si(CH₃)₄", "note": "F* + Si(CH₃)₄ → CH₃* + SiF(CH₃)₃. Its own record lists a doubt.", "r²SCAN+rVV10": -0.35, "HSE06-D3(BJ)": -0.47, "rev-vdW-DF2": -0.27, "RPBE": 0.23, "ωB97M-V": -0.34}], "agreement": {"margin": 0.03, "all methods but RPBE": {"on_each_member's_sign": {"agree": 3, "disagree": 0}, "on_each_pair's_order": {"agree": 3, "disagree": 0}}, "all methods": {"on_each_member's_sign": {"agree": 2, "disagree": 1}, "on_each_pair's_order": {"agree": 3, "disagree": 0}}, "HSE06-D3(BJ) against r²SCAN+rVV10": {"on_each_member's_sign": {"agree": 3, "disagree": 0}, "on_each_pair's_order": {"agree": 3, "disagree": 0}, "mean_difference": -0.0867, "mean_absolute_difference_as_percent_of_the_mean_size": 6.9, "mean_absolute_difference_in_changes_between_members_as_percent_of_their_mean_size": 4.0}, "rev-vdW-DF2 against r²SCAN+rVV10": {"on_each_member's_sign": {"agree": 3, "disagree": 0}, "on_each_pair's_order": {"agree": 3, "disagree": 0}, "mean_difference": 0.253, "mean_absolute_difference_as_percent_of_the_mean_size": 20.1, "mean_absolute_difference_in_changes_between_members_as_percent_of_their_mean_size": 17.4}, "ωB97M-V against r²SCAN+rVV10": {"on_each_member's_sign": {"agree": 3, "disagree": 0}, "on_each_pair's_order": {"agree": 3, "disagree": 0}, "mean_difference": 0.07, "mean_absolute_difference_as_percent_of_the_mean_size": 5.5, "mean_absolute_difference_in_changes_between_members_as_percent_of_their_mean_size": 6.0}, "RPBE against r²SCAN+rVV10": {"on_each_member's_sign": {"agree": 2, "disagree": 1}, "on_each_pair's_order": {"agree": 3, "disagree": 0}, "mean_difference": 1.04, "mean_absolute_difference_as_percent_of_the_mean_size": 82.3, "mean_absolute_difference_in_changes_between_members_as_percent_of_their_mean_size": 49.0}}}, {"quantity": "the reaction energy, in eV", "methods_and_checks": ["A model of a step in thermal atomic layer etching. Materials and reagents are varied systematically, so this pair needn't be a known or workable etch. A star marks what is bound to the surface. Each gas is the one written molecule, though some would condense or form dimers, as those of Al and Ga do strongly. Plane-wave PAW DFT on slabs in the DFT code, with no zero-point terms. A learned potential proposed the structures, r²SCAN+rVV10 converged them, and any other method is a single point on those. This sort missed our check against the temperatures at which chlorosilanes begin to exchange Cl for F on fluoride powders, which tests only an order. Over 14 cases, the path's highest point over the free reagent in r²SCAN+rVV10 put 16 of 22 like pairs (73%) in the measured order, where the mark was 75% and chance gives 50%. No other reagent or sort of surface was tested. Si(CH₃)₄, which doesn't react, lay above SiCl₄ on 5 of the 5 fluorides that have both values, where the mark was 5 of 6. No single step's measured barrier was found. RPBE has no dispersion term, so can put a state that dispersion binds, as it does a large adsorbed molecule, far too high. The methods' agreement is therefore also counted without it. A search with twice the effort and another seed led DFT to a highest saddle or a product over 0.1 eV lower in 8 of 28 repeated cases (by up to 1.19 eV), and to another sort of outcome in 3. On bare oxides alone, it found a lower one in 4 of 7. "], "members": [{"member": "Al(CH₃)₃", "note": "F* + Al(CH₃)₃ → CH₃* + AlF(CH₃)₂. Once the gas had left, the ligand moved to another atom. Its own record lists a doubt.", "r²SCAN+rVV10": 1.08, "HSE06-D3(BJ)": 1.04, "rev-vdW-DF2": 1.07, "RPBE": 1.16, "ωB97M-V": 1.06}, {"member": "AlCl(CH₃)₂", "note": "F* + AlCl(CH₃)₂ → CH₃* + AlFCl(CH₃). Its own record lists a doubt.", "r²SCAN+rVV10": 1.2, "HSE06-D3(BJ)": 1.18, "rev-vdW-DF2": 1.21, "RPBE": 1.32, "ωB97M-V": 1.19}, {"member": "Si(CH₃)₄", "note": "F* + Si(CH₃)₄ → CH₃* + SiF(CH₃)₃. Its own record lists a doubt.", "r²SCAN+rVV10": 1.51, "HSE06-D3(BJ)": 1.5, "rev-vdW-DF2": 1.55, "RPBE": 1.64, "ωB97M-V": 1.5}], "agreement": {"margin": 0.03, "all methods but RPBE": {"on_each_member's_sign": {"agree": 3, "disagree": 0}, "on_each_pair's_order": {"agree": 3, "disagree": 0}}, "all methods": {"on_each_member's_sign": {"agree": 3, "disagree": 0}, "on_each_pair's_order": {"agree": 3, "disagree": 0}}, "HSE06-D3(BJ) against r²SCAN+rVV10": {"on_each_member's_sign": {"agree": 3, "disagree": 0}, "on_each_pair's_order": {"agree": 3, "disagree": 0}, "mean_difference": -0.0233, "mean_absolute_difference_as_percent_of_the_mean_size": 1.8, "mean_absolute_difference_in_changes_between_members_as_percent_of_their_mean_size": 7.0}, "rev-vdW-DF2 against r²SCAN+rVV10": {"on_each_member's_sign": {"agree": 3, "disagree": 0}, "on_each_pair's_order": {"agree": 3, "disagree": 0}, "mean_difference": 0.0133, "mean_absolute_difference_as_percent_of_the_mean_size": 1.6, "mean_absolute_difference_in_changes_between_members_as_percent_of_their_mean_size": 11.6}, "ωB97M-V against r²SCAN+rVV10": {"on_each_member's_sign": {"agree": 3, "disagree": 0}, "on_each_pair's_order": {"agree": 3, "disagree": 0}, "mean_difference": -0.0133, "mean_absolute_difference_as_percent_of_the_mean_size": 1.1, "mean_absolute_difference_in_changes_between_members_as_percent_of_their_mean_size": 2.3}, "RPBE against r²SCAN+rVV10": {"on_each_member's_sign": {"agree": 3, "disagree": 0}, "on_each_pair's_order": {"agree": 3, "disagree": 0}, "mean_difference": 0.11, "mean_absolute_difference_as_percent_of_the_mean_size": 8.7, "mean_absolute_difference_in_changes_between_members_as_percent_of_their_mean_size": 11.6}}}]}